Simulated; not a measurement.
{"formula": "BaAg2RuBr8", "space_group": "P-1", "property": "magnetic ground state among collinear orders", "method": {"name": "r²SCAN+rVV10", "program": "dft", "known_error": "On insulators without a U in our tests, it told rightly whether a magnet has a net moment or is an antiferromagnet in 124 of 135, missed measured ordered moments by 0.4 μB on average, and gave an order to 9 of 22 that really have none. Its competing phases and elements may have used any of our builds. Put on one zero, their energies agreed within 0.13 meV per atom in nine of ten, but about one magnetic run in fifty ended in another state."}, "notes": ["The moments are spins alone, and a site's is that within a sphere whose radius is about 0.4 of its atom's shortest bond. That holds only a third to three quarters of a 4d or 5d ion's spin.", "A label such as Br1 counts that element's sites, in the structure's order.", "Without a U, the gap in r²SCAN+rVV10 of a compound with moments on an open d shell can be several times too narrow."], "caution": "Some of these results are doubtful; see the notes after them.", "values": {"magnetic_order": "antiferromagnetic", "kind_of_order_is_decided_in_this_method": true, "net_moment_μB_per_formula_unit": 0.0, "site_moments_μB": {"Ru": [1.2, -1.2], "Br1": [0.06, -0.06]}, "list_of_orders": [{"order": "spins opposed in none of the Ru–Ru pairs at 6.20 Å, all at 6.71 Å and none at 8.82 Å", "energy_meV_per_magnetic_atom": -17.9}, {"order": "the ground state's order (spins opposed in all of the Ru–Ru pairs at 6.20 Å, all at 6.71 Å and none at 8.82 Å)", "energy_meV_per_magnetic_atom": -16.5}, {"order": "spins opposed in none of the Ru–Ru pairs at 6.20 Å, all at 6.71 Å and all at 8.82 Å", "energy_meV_per_magnetic_atom": -16.1}, {"order": "spins opposed in all of the Ru–Ru pairs at 6.20 Å, all at 6.71 Å and all at 8.82 Å", "energy_meV_per_magnetic_atom": -15.8}, {"order": "parallel spins", "energy_meV_per_magnetic_atom": 0}]}, "structure": {"cell": {"a": 6.189, "b": 6.655, "c": 8.868, "alpha": 90.14, "beta": 90.72, "gamma": 110.45}, "sites": [["Ag", "2i", 0.0106, 0.5099, 0.234], ["Ba", "1a", 0, 0, 0], ["Ru", "1b", 0, 0, 0.5], ["Br", "2i", 0.2264, 0.7637, 0.4972], ["Br", "2i", 0.2588, 0.2351, 0.306], ["Br", "2i", 0.2637, 0.2313, 0.6994], ["Br", "2i", 0.3031, 0.6928, 0.9937]], "relaxed_in": "r²SCAN+rVV10", "starting_structure": "a calculated one from the Alexandria database"}, "ground_state": {"method": "r²SCAN+rVV10", "program": "dft", "energy_above_hull_meV_per_atom": 43}, "notes_on_the_results": {"notes": ["By their coarse meshes of k-points, the list's energies can be several meV off.", "Spins are opposed in all of the Ru–Ru pairs at 6.19 Å and in all at 6.66 Å. The spins form alternating (1 −1 0) layers, 5.3 Å apart. With its spins parallel, the net moment is 2.00 μB per formula unit, which counts the spin outside the spheres too.", "This is the lowest state found from 13 collinear starts. The list's distances and energies, per Ru, are from rougher runs with fewer k-points, on the structure relaxed from parallel spins. With the two compared states relaxed and with the full k-points, this state lies 31 meV per Ru below parallel spins. The order that is lowest in the list has no final run to set against this one, so the pattern of the opposed spins is in doubt. The list leaves out further states, from −6.1 up.", "The ground state leaves out spin–orbit coupling, which is strong on Ru, and can change or remove the moments, and with them the order and any gap."]}}